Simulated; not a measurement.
{"formula": "CaLa3Mg4", "space_group": "Pmmm", "property": "electric field gradients and quadrupole couplings", "method": {"name": "r²SCAN", "program": "dft", "known_error": "In our tests on 74 crystals, 83 quadrupole couplings of various elements lay typically 10% from the measured ones, and within 25% four times in five, though small ones can be far off."}, "notes": ["The gradients are for atoms at rest. Vzz is the tensor's principal value of largest size. A coupling is the size of eQVzz/h, for the isotope's tabulated quadrupole moment Q (Stone, IAEA, INDC(NDS)-0833, 2021). A site's number counts its element's sites in the structure's order."], "caution": "Some of these results are doubtful; see the notes after them.", "values": {"sites": {"Ca": {"Vzz_1e21_V_per_m2": 1.06, "asymmetry": 0.09, "isotope": "43Ca", "quadrupole_coupling_size_MHz": 1.04, "highest_NQR_line_MHz": 0.223}, "La1": {"Vzz_1e21_V_per_m2": -1.08, "asymmetry": 0.36, "Vzz_axis": "along a", "isotope": "139La", "quadrupole_coupling_size_MHz": 5.36, "highest_NQR_line_MHz": 1.13}, "La2": {"Vzz_1e21_V_per_m2": 1.36, "asymmetry": 0.92, "Vzz_axis": "along c", "isotope": "139La", "quadrupole_coupling_size_MHz": 6.79, "highest_NQR_line_MHz": 1.32}, "Mg1": {"Vzz_1e21_V_per_m2": 0.14, "asymmetry": 0.05, "isotope": "25Mg", "quadrupole_coupling_size_MHz": 0.667, "highest_NQR_line_MHz": 0.2}, "Mg2": {"Vzz_1e21_V_per_m2": -0.2, "asymmetry": 0.02, "isotope": "25Mg", "quadrupole_coupling_size_MHz": 0.945, "highest_NQR_line_MHz": 0.283}, "Mg3": {"Vzz_1e21_V_per_m2": 0.11, "asymmetry": 0.45, "isotope": "25Mg", "quadrupole_coupling_size_MHz": 0.528, "highest_NQR_line_MHz": 0.153}}}, "structure": {"cell": {"a": 3.994, "b": 5.634, "c": 11.231}, "sites": [["Ca", "1a", 0, 0, 0], ["La", "1c", 0, 0, 0.5], ["La", "2r", 0, 0.5, 0.2534], ["Mg", "1f", 0.5, 0.5, 0], ["Mg", "1h", 0.5, 0.5, 0.5], ["Mg", "2s", 0.5, 0, 0.2485]], "relaxed_in": "r²SCAN", "starting_structure": "a calculated one from the Alexandria database"}, "ground_state": {"method": "r²SCAN", "program": "dft", "energy_above_hull_meV_per_atom": 12, "magnetic_order": "none"}, "notes_on_the_results": {"notes": ["At Ca, Mg1, Mg2 and Mg3, a coarser mesh of k-points may change the gradient by up to a quarter, or by 0.04 × 10²¹ V/m² where it is small.", "Where the asymmetry is near 1, Vzz's sign and axis say little."]}, "run_times": {"this_property": ["r²SCAN single point with electric field gradients, 2 runs (8 atoms): 11 s (704 k-points) and 20 s (1,584 k-points) on 16 vCPUs (AMD EPYC)."]}}